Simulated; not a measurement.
{"fragment": "cyclo[C(CH2CH3)(SiCl2)CHCHCHCH]", "formula": "SiC7H9Cl2", "face": "NiSi(010)", "about": "Part of a network of reactions for the thermal atomic layer deposition of NiSi on itself. The slab was cut from the crystal at rev-vdW-DF2's lattice (a = 5.156, b = 3.364, c = 5.600 Å), and is 6.7 Å thick, with its lowest 40% of atoms held and Ni and Si outermost. In rev-vdW-DF2 its surface energy is 16% above that of the lowest face that was tried, (111), at chemical potentials midway between those of the film's equilibria with its two neighbouring solids. In rev-vdW-DF2's tests of this slab with Cl, CO and an adatom, a finer k-mesh than the energies' moved an energy of adsorption by up to 0.01 eV (0.9%), a wider cell (where the site was the same) by 0.05 eV (3.9%), and more held layers by 0.03 eV (2.3%), where the percentages are of those energies' mean size. Large adsorbates in the wide cell also shift the top atoms sideways, by up to 0.5 Å, which those tests don't cover. ", "method": "Plane-wave PAW DFT. rev-vdW-DF2 made the structures and vibrations, from starts that learned potentials proposed, and r²SCAN+rVV10, optB88-vdW and RPBE are single points on those structures. optB88-vdW is close kin to rev-vdW-DF2, so their agreement shows little, and RPBE has no dispersion, so it binds large fragments too weakly. A star marks what is adsorbed. Each fragment is alone in its cell on a clean face, where a film that grows is crowded and rough. Energies are electronic, with no zero-point energy unless they say so. The slab is Ni60Si60, with its lowest 48 atoms held, in a cell of 1.73 nm² by 25 Å, with a dipole correction. Its k-mesh is 2×2 shifted for structures and 3×3 shifted for energies, which are extrapolated from a Gaussian smearing of 0.2 eV. Each energy had a search for lower electronic states. rev-vdW-DF2's also tested for a magnet, and the other methods have spin only where it found one. Free molecules and solids were relaxed in rev-vdW-DF2 too, in cells and meshes of their own, and each method has one cutoff for them and the slab. Atoms count as bonded within 1.22 times the sum of their covalent radii plus 0.1 Å, and hollows of different stacking aren't told apart. Wavenumbers are with the slab held still, so by the reduced mass the stretch of a bond to one of its atoms is too low, by up to about half where that atom is much the lighter.", "search": "The learned potential PET-MAD relaxed 112 starts, which were made by docking it at random sites. It then tried 96 changes to the lowest. Another learned potential relaxed 144 more starts. DFT relaxed 4 of the proposed structures.", "known_errors": ["Against 9 binding energies of H, O and small molecules on Ru, Rh and Ir, derived from measurements, the mean absolute error was 0.33 eV (29% of the mean size) in rev-vdW-DF2, 0.49 (43%) in r²SCAN+rVV10, 0.33 (29%) in optB88-vdW and 0.29 (25%) in RPBE. In rev-vdW-DF2, all of them were too strong. RPBE's error is mostly that of NH₃ and two alkanes, which it binds too weakly or not at all. In rev-vdW-DF2, 7 differences between them of over 0.2 eV (0.61 on average) were 25% off, and 100% had the right sign. So rev-vdW-DF2 missed our pass mark (0.2 eV and 25%, with differences under 50% off and 85% right in sign). Trends between faces are barely tested. No measured case had a halogen, a precursor or a large ligand, or was on Mo or a compound.", "A random 75 early fragments were searched again, about three times as hard and from another seed. In rev-vdW-DF2 that found a state over 0.1 eV lower (3% of a mean formation energy) in 6 of them, by at most 0.8 eV. The larger ones among them had had about 50 to 65 starts on PET-MAD, where later ones have 112."], "first_starts_that_became_something_else_on_PET-MAD": {"cyclo[C(CH2CH3)(SiCl)CHCHCHCH]* + Cl*": 11, "cyclo[C(CH2CH3)CH(SiCl2)CHCHCH]*": 6, "(EtCp)* + SiCl2*": 6, "[CH3][CH2][C]12[CH][CH][CH][CH]1[Si]2([Cl])[Cl]*": 2, "others": 7}, "formation_energy_eV": {"reaction": "7 CH4(g) + SiH4(g) + 2 HCl(g) → cyclo[C(CH2CH3)(SiCl2)CHCHCHCH]* + 12.5 H2(g)", "rev-vdW-DF2": 2.61, "r²SCAN+rVV10": 3.17, "optB88-vdW": 2.62, "RPBE": 5.83, "range": "3.22 eV, 91% of their mean size (0.56 eV without RPBE)", "signs": "agree"}, "in_rev-vdW-DF2": {"bonded": "Si to 1 Ni; Cl to 1 Ni; C to 1 Si (×2); C to 1 Ni (×2)", "bonds_to_the_slab_Å": {"Si9–Ni(s)": [2.23], "Cl10–Ni(s)": [2.52], "C12–Si(s)": [1.94], "C14–Si(s)": [1.96], "C16–Ni(s)": [2.23], "C18–Ni(s)": [2.17]}, "own_bonds_Å": {"C1–C5": 1.53, "C5–C8": 1.55, "C8–Si9": 1.91, "Si9–Cl10": 2.16, "Si9–Cl11": 2.1, "C8–C12": 1.55, "C12–C14": 1.56, "C14–C16": 1.51, "C8–C18": 1.53, "C16–C18": 1.39}, "bader_charge_e": -1.24, "bader_charges_e": {"C1": 0.03, "C5": 0.05, "C8": -0.6, "Si9": 2.02, "Cl10": -0.71, "Cl11": -0.74, "C12": -0.6, "C14": -0.59, "C16": -0.1, "C18": -0.13}, "work_function_eV": {"clean": 5.02, "with_it": 4.69}, "d_band_centre_of_the_bonded_atoms_when_clean_eV": -1.77, "largest_move_of_a_slab_atom_Å": 0.35, "poses_and_their_eV_above_it_on_the_structures_mesh": [["Si to 1 Ni; Cl to 1 Ni; C to 1 Si (×2); C to 1 Ni (×2)", 0.0], ["Si to 1 Ni; Cl to 1 Ni; C to 1 Ni (×2); C to 1 Si (×2)", 0.0], ["Si to 1 Si; Cl to 1 Ni; C to 1 Si (×2); C to 1 Ni (×2)", 0.15]], "structure_Å": "C1 0.00 0.00 4.73; H2 1.06 0.28 4.74; H3 -0.37 0.07 5.77; H4 -0.54 0.75 4.14; C5 -0.22 -1.41 4.20; H6 -1.27 -1.71 4.37; H7 0.40 -2.13 4.77; C8 0.08 -1.62 2.69; Si9 1.89 -1.48 2.10; Cl10 2.57 0.54 2.47; Cl11 3.02 -2.63 3.43; C12 -0.86 -0.85 1.73; H13 -1.01 0.20 2.00; C14 -2.17 -1.70 1.68; H15 -2.82 -1.48 2.55; C16 -1.59 -3.09 1.83; H17 -2.23 -3.97 1.88; C18 -0.30 -3.06 2.33; H19 0.19 -3.92 2.79; Ni(s) 2.11 -1.91 -0.08; Ni(s) 3.35 0.44 0.07; Si(s) -0.11 -1.12 -0.04; Si(s) -3.32 -1.48 0.11; Ni(s) -0.12 -3.44 0.20"}, "run_times": ["a search for a fragment's poses with the learned potential PET-MAD (139 atoms): 1,121 s on 16 vCPUs (Intel Xeon).", "relaxations with a learned potential, and not DFT (139 atoms): 32 s on one shared H100.", "rev-vdW-DF2 relaxation of a slab, 5 runs (120 to 139 atoms): 128 to 477 s each on 16 vCPUs (AMD EPYC, Intel Xeon).", "rev-vdW-DF2 single point on a slab, with a search for lower electronic states, 3 runs (120 to 139 atoms): 95 to 746 s each on 16 vCPUs (Intel Xeon).", "r²SCAN+rVV10 single point on a slab, with a search for lower electronic states, 2 runs (120 to 139 atoms): 391 to 472 s each on 16 vCPUs (AMD EPYC, Intel Xeon).", "optB88-vdW single point on a slab, with a search for lower electronic states, 2 runs (120 to 139 atoms): 115 to 124 s each on 16 vCPUs (AMD EPYC).", "RPBE single point on a slab, with a search for lower electronic states, 2 runs (120 to 139 atoms): 119 to 293 s each on 16 vCPUs (Intel Xeon).", "rev-vdW-DF2 force constants of an adsorbate by finite differences in the DFT code, 4 runs (139 atoms): 987 to 1,879 s each on 16 vCPUs (AMD EPYC, Intel Xeon)."]}